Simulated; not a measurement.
{"formula": "Ti3Ni", "space_group": "Cmcm", "property": "relaxed structure and formation energy", "method": {"name": "r²SCAN", "program": "dft", "known_error": "On alloys and other crystals with few anions or none in our tests, it missed measured formation enthalpies by 0.05 eV per atom and volumes by 1.5% on average. Its competing phases and elements may have used any of our builds. Put on one zero, their energies agreed within 0.13 meV per atom in nine of ten, but about one magnetic run in fifty ended in another state."}, "notes": ["A learned potential took the relaxation's first steps, and DFT finished it. No distortion of lower symmetry was looked for, except any that an order of spins or orbitals brings, so the crystal may be unstable against one.", "The hull is built from a list of measured and predicted phases of these elements, in the same method. Most of those were relaxed by a learned potential and then loosely by DFT, which in a few left the potential's cell as it was.", "In our tests the cohesive energies of 22 transition metals missed by 0.4 eV per atom on average, and a compound carries its elements' errors in proportion.", "The states at the Fermi level are averaged over about 0.1 eV.", "A label such as Ti1 counts that element's sites, in the structure's order.", "The formation energy is relative to ω-Ti (lower in r²SCAN than its usual form) and ferromagnetic fcc Ni."], "values": {"formation_energy_eV_per_atom": -0.142, "energy_above_hull_meV_per_atom": 69, "cohesive_energy_eV_per_atom": 4.82, "band_gap_eV": 0.0, "states_at_fermi_level_per_eV_per_atom": 0.82, "unenhanced_sommerfeld_coefficient_mJ_per_K2_per_mol_of_atoms": 1.93, "density_g_per_cm3": 5.51, "volume_Å3_per_atom": 15.25, "magnetic_order": "none", "dimensions_of_bonding": 3, "is_polar": false, "nearest_neighbours_Å": {"Ti–Ni": 2.5, "Ti–Ti": 2.75}, "neighbours": {"Ti1": "10 Ti at 2.76 to 2.93 Å and 2 Ni at 2.88 Å", "Ti2": "4 Ni (2 at 2.50, 1 at 2.71 and 1 at 3.01 Å) and 9 Ti at 2.75 to 3.24 Å", "Ni": "10 Ti at 2.50 to 3.01 Å"}, "shortest_distances_of_other_pairs_Å": {"Ni–Ni": 3.8}, "lowest_mixture_of_other_formulas": [{"formula": "Ti2Ni", "space_group": "Fd-3m", "share_of_atoms": 0.75, "formation_energy_eV_per_atom": -0.28, "structure_is_from": "the Materials Project"}, {"formula": "Ti", "share_of_atoms": 0.25}], "energy_above_that_mixture_meV_per_atom": 69}, "structure": {"cell": {"a": 6.505, "b": 9.268, "c": 4.047}, "sites": [["Ti", "4c", 0, 0.1048, 0.25], ["Ti", "8g", 0.2113, 0.384, 0.25], ["Ni", "4c", 0, 0.6736, 0.25]], "relaxed_in": "r²SCAN", "before_relaxation": {"source": "a calculated one from the Open Quantum Materials Database", "space_group": "Cmcm", "cell": {"a": 6.186, "b": 9.167, "c": 4.263}, "sites": [["Ti", "4c", 0, 0.1036, 0.25], ["Ti", "8g", 0.2214, 0.382, 0.25], ["Ni", "4c", 0, 0.665, 0.25]]}}, "notes_on_the_results": {"notes": ["Another structure of this formula, one built by analogy with a form of Ti₃Pd, in space group Pm-3n, lies 38 meV per atom below the crystal. That structure has a formation energy of −0.179 eV per atom and 15.0 Å³ per atom, and is listed with 8 atoms in its primitive cell. On its own mesh of k-points, that structure's gap is zero in r²SCAN.", "No lower state came from starting with parallel or opposed spins."]}, "run_times": {"relaxation_and_ground_state": ["The learned potential PET-OMat, first guess at the structure, which DFT may not use (8 atoms): 10 s on 4 vCPUs (AMD EPYC).", "r²SCAN single point, 11 runs (8 atoms): from 11 s (288 k-points, light settings) to 71 s (288 k-points, spin-polarised, light settings) on 4 vCPUs (Intel Xeon), summing to 5.4 min.", "r²SCAN single point (16 atoms, 144 k-points, spin-polarised, light settings): 23 s on 16 vCPUs (Intel Xeon).", "r²SCAN relaxation (8 atoms, 288 k-points, 8 steps): 10 s on 16 vCPUs (Intel Xeon).", "r²SCAN single point with band energies (8 atoms, 336 k-points, bands at 275 k-points): 9 s on 16 vCPUs (AMD EPYC).", "Together these used 33 vCPU-minutes."]}}